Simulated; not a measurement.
{"formula": "Sr3B2S6", "space_group": "C2/c", "property": "point defect", "of": {"defect": "Si on B's site"}, "method": {"name": "DD-RSH-CAM supercell at one k-point, with the atoms held where r²SCAN left them after a search in PBEsol, and corrected for its size", "program": "VASP 6.6.1, with our DFT code for the band gap and the permittivities, and pydefect 0.10.1 for the correction", "known_error": "Seventeen donors' levels were 0.19 eV from measured ones on average, but the six deeper than 0.1 eV were 0.4 off and the worst 1.7."}, "notes": ["Charges from +1 to −1 were calculated, in a supercell of 66 atoms whose images lie 10.2 Å apart. There, at one mean-value k-point, away from Γ, VASP relaxed eleven defect structures with PBEsol, and then, with r²SCAN, the best at each charge that the defect held. A relaxation stops, often at its first step in the second functional, once it is predicted to gain under 4 meV more in the first or 8 meV in the second, and that gain is counted. One that runs out of steps may have up to 50 meV left. The size correction (after Kumagai and Oba) uses a static permittivity of 8.8 to 9.2 by axis.", "Only the nearest neighbours are listed, so longer bonds may be left out.", "The remaining notes are on the crystal's structure and ground state.", "The gap in r²SCAN is typically 20 to 30% too narrow, by our tests."], "structure": {"cell": {"a": 10.241, "b": 6.646, "c": 15.512, "beta": 102.3}, "sites": [["Sr", "4e", 0, 0.0192, 0.25], ["Sr", "8f", 0.1628, 0.4862, 0.5868], ["B", "8f", 0.1386, 0.3967, 0.8649], ["S", "8f", 0.0744, 0.2027, 0.9294], ["S", "8f", 0.111, 0.3416, 0.3923], ["S", "8f", 0.2218, 0.3069, 0.7801]], "relaxed_in": "r²SCAN", "starting_structure": "a measured one from the Crystallography Open Database"}, "values": {"host_band_gap_eV": 4.23, "stable_charges": [1, 0, -1], "transition_levels": [{"charges": "+1/0", "above_valence_band_eV": 2.39, "below_conduction_band_eV": 1.84}, {"charges": "0/-1", "above_valence_band_eV": 2.79, "below_conduction_band_eV": 1.43}]}, "ground_state": {"method": "r²SCAN", "program": "our DFT code", "energy_above_hull_meV_per_atom": 0, "magnetic_order": "none"}, "notes_on_the_results": {"notes": ["VASP then ran DD-RSH-CAM on three of the defect's structures and on the perfect cell, with the atoms held. Those are the states that were stable in r²SCAN or might become so, and the hybrid hasn't tested any other charge. The valence-band top is the perfect cell's highest level, moved by r²SCAN's step from its k-point to the true top, and the gap of 4.2 eV is DD-RSH-CAM's by our DFT code. DD-RSH-CAM's share of exact exchange falls from 100% at short range to 24% at long range, which is the inverse of the crystal's electronic permittivity, and is half way between at 0.4 Å.", "As the Fermi level rises through the gap, the defect's charge goes from +1 to 0, then −1. (+1/0) lies 2.39 eV above the valence-band top and 1.84 eV below the conduction-band bottom. (0/−1) lies 2.79 eV above the valence-band top and 1.43 eV below the conduction-band bottom.", "Counting from the valence-band top, the study from r²SCAN's energies, in HSE06's gap of 3.3 eV, has (+1/0) at 1.78 eV; (0/−1) at 2.24 eV. That puts (+1/0) 1.52 eV and (0/−1) 1.07 eV below HSE06's conduction-band bottom.", "At a charge of +1, it has 3 S at 2.02 Å, where B had 3 S at 1.83 Å. At a charge of 0, with one unpaired electron and 50% of the atoms' spin on one Si, it has 3 S at 2.08 to 2.12 Å, where B had 3 S at 1.83 Å, and lies 0.4 Å off the site. At a charge of −1, it has 3 S at 2.16 to 2.25 Å, where B had 3 S at 1.83 Å, and lies 0.7 Å off the site."]}, "run_times": {"this_property": ["Our DFT code, r²SCAN DFPT permittivity and Born charges with their ground state (22 atoms, 32 k-points, further k-points of its own for the field's response): 33 s on 16 vCPUs (AMD EPYC).", "Our DFT code, RPA@r²SCAN dielectric matrix at one q-point with its ground state (22 atoms, 3 k-points, 2,151 empty bands, 100 eV screening cutoff): 1.9 min on 16 vCPUs (AMD EPYC).", "Our DFT code, DD-RSH-CAM single point (22 atoms, 30 k-points): 1.9 min on 32 vCPUs (AMD EPYC).", "Our DFT code, DD-RSH-CAM's screened stand-in single point with band energies (22 atoms, 30 k-points, bands at 4 k-points): 3.0 min on 32 vCPUs (AMD EPYC).", "Our DFT code, r²SCAN single point (22 atoms, 24 k-points): 12 s on 4 vCPUs (AMD EPYC).", "Our DFT code, HSE06 single point with band energies (22 atoms, 30 k-points, bands at 4 k-points): 2.3 min on 32 vCPUs (AMD EPYC).", "Our DFT code, r²SCAN single point with band energies (22 atoms, 36 k-points, bands at 4 k-points): 18 s on 4 vCPUs (AMD EPYC).", "Our DFT code, r²SCAN DFPT Γ-point phonons, permittivity and Born charges with their ground state (22 atoms, 32 k-points, further k-points of its own for the field's response): 81 s on 16 vCPUs (AMD EPYC).", "pydefect, finite-size charge corrections, 12 runs: 2 s each on 4 vCPUs (AMD EPYC), summing to 24 s.", "Its runs, timed or not, include those on the perfect crystal, and the semilocal search for the defect's structures."]}}